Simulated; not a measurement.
{"material": "amorphous Ge₂Nb₂O₉ on monolayer WSe₂", "family": "amorphous insulators on monolayer channels", "design": {"channel": "WSe2", "host": "Ge", "guest": "Nb", "share": 0.5, "nitrogen": 0}, "what": "one cell of amorphous Ge₂Nb₂O₉", "formula": "Nb16Ge16O72", "method": "Quenched from the melt with the learned potential PET-MAD, which also gave the vibrations, and relaxed with its cell in r²SCAN (our DFT code). The gap with vibrations is from one snapshot, so its difference from the gap at rest is noisy. A gap is at Γ. It passes over one filled level for every 20 anions, and up to as many empty ones that are spread over fewer than ten atoms. The number of empty levels that are passed over is 0 in r²SCAN, 0 in HSE06, and in dielectric-dependent PBE0 0 at rest and 4 in the snapshot. So those four gaps may not all end on the same level. With no empty level passed over in each, and the same filled ones, the gaps would be 3.58, 4.70, 5.95 and 5.39 eV. Our DFT code is version 0.2.0, and VASP is version 6.6.1, in our patched build r10. PET-MAD gives forces in two ways, as the gradient of its energy and by a quicker direct prediction, which needn't agree with it. This cell was quenched with the gradient, and the glasses in the method's own check against measurements with the direct forces. The optical permittivity is from r²SCAN in VASP.", "check_against_measurements": {"summary": "This method failed its check, against 20 barriers for holes by photoemission on MoS₂ and WS₂ of one or more layers. A change of insulator was 1.31 eV off (root mean square), where 0.5 was allowed and predicting no change gives 1.28. The values were 1.0 eV off, and the worst, one each of TiO₂ and ZnO, 2.5 eV. Three changes of channel on silica were 0.95 eV off, against 0.57. Six conduction edges by internal photoemission were from 0.4 eV too low to 1.4 eV too high. These figures are from before hydrogen was tethered to the anions in the melt. The channel's gap, which the barrier for electrons subtracts, is unchecked, as are the density, the permittivity and the bonds.", "properties": {}}, "caveats": ["By our own rule, a cell is partly crystallised if its cations' strongest Bragg peak is over half a perfect crystal's. Glassy ones have 0.15 to 0.4 of it, and some lie between.", "The hybrid's gaps of these glasses can miss those of real films by about 2 eV either way. Silica's is 9.9 eV against a measured 8.9 (Afanas'ev and Stesmans, 2000)."], "quench_ps": 14.4, "partly_crystallised": false, "density_g_cm3": 3.869, "optical_permittivity_zz": 3.344, "gap_ev": {"r2scan": 3.577, "hse06": 4.705, "dielectric_dependent_pbe0": 5.949, "dielectric_dependent_pbe0_with_vibrations": 5.836}, "cations": {"Ge": {"anions_around": 4.125, "median_bond_angstrom": 1.751}, "Nb": {"anions_around": 5.312, "median_bond_angstrom": 1.928}}, "largest_force_left_ev_angstrom": 0.054, "structure_from_learned_potential": {"lattice_angstrom": [[11.85, 0.0, 0.0], [0.0, 11.85, 0.0], [0.0, 0.0, 11.85]], "sites_fractional": [["O", 0.0129, 0.9035, 0.4981], ["O", 0.0853, 0.5057, 0.4957], ["Nb", 0.7027, 0.853, 0.5097], ["O", 0.4048, 0.1732, 0.6094], ["Ge", 0.4686, 0.8087, 0.4055], ["O", 0.5686, 0.2238, 0.1302], ["O", 0.0151, 0.552, 0.9477], ["O", 0.0227, 0.7808, 0.055], ["O", 0.685, 0.5117, 0.8572], ["O", 0.4982, 0.621, 0.9005], ["O", 0.0905, 0.7195, 0.8214], ["O", 0.8092, 0.8413, 0.3892], ["Nb", 0.1618, 0.4518, 0.6152], ["O", 0.2541, 0.4233, 0.1274], ["O", 0.6056, 0.8133, 0.3453], ["Nb", 0.3263, 0.8219, 0.1086], ["Ge", 0.7853, 0.4991, 0.2304], ["O", 0.254, 0.1467, 0.4035], ["Nb", 0.9044, 0.272, 0.3486], ["O", 0.1407, 0.0435, 0.9283], ["Nb", 0.1316, 0.048, 0.7664], ["O", 0.8037, 0.8761, 0.6296], ["Ge", 0.3333, 0.0224, 0.3343], ["Ge", 0.7102, 0.2542, 0.5606], ["O", 0.0277, 0.3716, 0.3208], ["Nb", 0.5327, 0.0625, 0.1254], ["O", 0.5074, 0.594, 0.6789], ["O", 0.2162, 0.3086, 0.5751], ["O", 0.4449, 0.9076, 0.0759], ["O", 0.2174, 0.941, 0.141], ["O", 0.709, 0.4345, 0.1177], ["O", 0.0116, 0.1375, 0.3904], ["O", 0.3309, 0.7179, 0.7643], ["Ge", 0.3491, 0.5215, 0.0621], ["O", 0.1797, 0.1819, 0.1283], ["O", 0.2618, 0.8067, 0.9671], ["Nb", 0.3928, 0.5725, 0.7891], ["Ge", 0.2074, 0.306, 0.0515], ["O", 0.3818, 0.8627, 0.2988], ["O", 0.2143, 0.9155, 0.7542], ["O", 0.5192, 0.869, 0.536], ["Ge", 0.9664, 0.8821, 0.1483], ["Ge", 0.8589, 0.931, 0.7559], ["O", 0.3564, 0.6593, 0.1231], ["Ge", 0.0236, 0.4217, 0.8854], ["O", 0.6396, 0.1592, 0.6525], ["O", 0.3872, 0.3441, 0.4298], ["Ge", 0.139, 0.05, 0.0756], ["O", 0.2989, 0.5342, 0.9229], ["O", 0.0843, 0.322, 0.9721], ["O", 0.8228, 0.8529, 0.1485], ["O", 0.5849, 0.0456, 0.9699], ["Nb", 0.7397, 0.3763, 0.8133], ["Nb", 0.6525, 0.6697, 0.9246], ["O", 0.7243, 0.6387, 0.2485], ["O", 0.2071, 0.19, 0.7713], ["O", 0.8364, 0.2273, 0.4983], ["O", 0.6221, 0.7482, 0.0747], ["O", 0.4002, 0.3992, 0.7645], ["Nb", 0.0335, 0.5375, 0.3306], ["O", 0.8543, 0.2123, 0.2268], ["O", 0.9766, 0.0214, 0.7432], ["O", 0.3966, 0.081, 0.2133], ["Nb", 0.5283, 0.0491, 0.57], ["Ge", 0.2192, 0.7852, 0.8264], ["O", 0.63, 0.9758, 0.1965], ["O", 0.8992, 0.8264, 0.8468], ["O", 0.7582, 0.0207, 0.812], ["O", 0.8882, 0.3666, 0.8599], ["O", 0.276, 0.543, 0.6528], ["Nb", 0.3502, 0.257, 0.8025], ["O", 0.147, 0.0733, 0.6011], ["Ge", 0.5295, 0.3739, 0.4135], ["Ge", 0.5477, 0.6129, 0.541], ["O", 0.4652, 0.1633, 0.828], ["Ge", 0.3211, 0.2342, 0.5019], ["O", 0.4801, 0.4481, 0.0571], ["Ge", 0.5745, 0.3722, 0.142], ["O", 0.544, 0.4206, 0.2771], ["O", 0.6638, 0.7711, 0.8231], ["O", 0.1521, 0.5916, 0.2688], ["Nb", 0.1013, 0.0344, 0.4577], ["O", 0.9232, 0.5436, 0.2053], ["O", 0.5351, 0.9911, 0.7183], ["Nb", 0.9635, 0.7041, 0.9317], ["O", 0.4411, 0.0379, 0.4354], ["O", 0.077, 0.4302, 0.7488], ["O", 0.6682, 0.6992, 0.5389], ["O", 0.3169, 0.2762, 0.9558], ["O", 0.9624, 0.6659, 0.4147], ["O", 0.6029, 0.253, 0.4568], ["O", 0.7312, 0.3682, 0.6561], ["Ge", 0.9556, 0.8081, 0.4009], ["O", 0.6698, 0.2469, 0.8651], ["O", 0.6671, 0.0116, 0.497], ["Nb", 0.6167, 0.0909, 0.8236], ["O", 0.9974, 0.0187, 0.1072], ["O", 0.0227, 0.8569, 0.2791], ["O", 0.797, 0.4093, 0.3464], ["O", 0.5855, 0.479, 0.4971], ["O", 0.4442, 0.6691, 0.4475], ["O", 0.816, 0.6586, 0.9669], ["Nb", 0.6921, 0.787, 0.207], ["O", 0.2075, 0.9516, 0.3716]]}, "structure_after_r2scan": {"lattice_angstrom": [[12.29, -0.162, -0.315], [-0.162, 11.4, -0.124], [-0.315, -0.124, 11.653]], "sites_fractional": [["O", 0.0081, 0.8888, 0.5188], ["O", 0.0762, 0.5034, 0.4974], ["Nb", 0.6988, 0.8523, 0.5089], ["O", 0.3988, 0.1774, 0.612], ["Ge", 0.4708, 0.7979, 0.3933], ["O", 0.5692, 0.2255, 0.1318], ["O", 0.02, 0.5548, 0.9541], ["O", 0.0202, 0.787, 0.0725], ["O", 0.6875, 0.5145, 0.8414], ["O", 0.508, 0.6255, 0.8953], ["O", 0.0811, 0.7173, 0.8202], ["O", 0.8029, 0.8418, 0.3909], ["Nb", 0.1535, 0.449, 0.6181], ["O", 0.2702, 0.4289, 0.1276], ["O", 0.6031, 0.8063, 0.34], ["Nb", 0.3293, 0.8237, 0.1129], ["Ge", 0.7932, 0.5006, 0.2275], ["O", 0.2449, 0.1432, 0.3887], ["Nb", 0.9014, 0.2551, 0.3452], ["O", 0.1414, 0.0427, 0.9317], ["Nb", 0.1246, 0.0553, 0.7646], ["O", 0.8017, 0.881, 0.6315], ["Ge", 0.3198, 0.0158, 0.325], ["Ge", 0.7112, 0.2406, 0.5537], ["O", 0.0234, 0.3566, 0.3136], ["Nb", 0.5333, 0.0599, 0.1306], ["O", 0.4836, 0.6172, 0.6668], ["O", 0.226, 0.3153, 0.568], ["O", 0.4416, 0.9096, 0.068], ["O", 0.2309, 0.9568, 0.165], ["O", 0.707, 0.4377, 0.1138], ["O", 0.0085, 0.1224, 0.3847], ["O", 0.3267, 0.7351, 0.7856], ["Ge", 0.3616, 0.5228, 0.0592], ["O", 0.2007, 0.1896, 0.13], ["O", 0.2398, 0.8133, 0.9799], ["Nb", 0.3914, 0.5857, 0.7877], ["Ge", 0.2217, 0.3093, 0.0427], ["O", 0.3774, 0.8533, 0.2916], ["O", 0.1978, 0.916, 0.7514], ["O", 0.5179, 0.8594, 0.5299], ["Ge", 0.9657, 0.8961, 0.1601], ["Ge", 0.8598, 0.9446, 0.7608], ["O", 0.3707, 0.6645, 0.1247], ["Ge", 0.0258, 0.4202, 0.8864], ["O", 0.6325, 0.1601, 0.6513], ["O", 0.3909, 0.3303, 0.4117], ["Ge", 0.1482, 0.0539, 0.0807], ["O", 0.3056, 0.5386, 0.9205], ["O", 0.0951, 0.3197, 0.9686], ["O", 0.8265, 0.8691, 0.1537], ["O", 0.5867, 0.0406, 0.9729], ["Nb", 0.7479, 0.3751, 0.811], ["Nb", 0.6606, 0.6732, 0.9186], ["O", 0.7389, 0.6444, 0.2487], ["O", 0.2108, 0.1934, 0.7676], ["O", 0.8288, 0.2087, 0.4901], ["O", 0.6343, 0.7527, 0.0713], ["O", 0.4016, 0.4076, 0.758], ["Nb", 0.0293, 0.5272, 0.3244], ["O", 0.8424, 0.1934, 0.2216], ["O", 0.9695, 0.0453, 0.7455], ["O", 0.4126, 0.0787, 0.2251], ["Nb", 0.5207, 0.045, 0.569], ["Ge", 0.2063, 0.7871, 0.8314], ["O", 0.6333, 0.9754, 0.203], ["O", 0.9092, 0.8431, 0.8553], ["O", 0.7553, 0.0256, 0.8143], ["O", 0.8903, 0.3672, 0.8706], ["O", 0.2571, 0.5541, 0.6663], ["Nb", 0.3587, 0.2577, 0.7902], ["O", 0.1358, 0.0708, 0.5959], ["Ge", 0.5286, 0.3642, 0.4111], ["Ge", 0.5437, 0.6084, 0.5383], ["O", 0.4745, 0.1723, 0.829], ["Ge", 0.3183, 0.2313, 0.4933], ["O", 0.4876, 0.4542, 0.0548], ["Ge", 0.5782, 0.3783, 0.1434], ["O", 0.5555, 0.4282, 0.2825], ["O", 0.6701, 0.7806, 0.8199], ["O", 0.1454, 0.5876, 0.2732], ["Nb", 0.0963, 0.0132, 0.4512], ["O", 0.9245, 0.5383, 0.1905], ["O", 0.5277, 0.9864, 0.7181], ["Nb", 0.9655, 0.7099, 0.9375], ["O", 0.4228, 0.0331, 0.4413], ["O", 0.0664, 0.4205, 0.7454], ["O", 0.6649, 0.6931, 0.5424], ["O", 0.3231, 0.2813, 0.9466], ["O", 0.947, 0.6543, 0.4038], ["O", 0.6023, 0.2396, 0.4468], ["O", 0.7479, 0.359, 0.6517], ["Ge", 0.9426, 0.8017, 0.4107], ["O", 0.6751, 0.2498, 0.8711], ["O", 0.656, 0.0103, 0.4959], ["Nb", 0.6163, 0.0894, 0.8291], ["O", 0.0131, 0.0317, 0.1184], ["O", 0.011, 0.8781, 0.3023], ["O", 0.8095, 0.4067, 0.3432], ["O", 0.575, 0.4628, 0.5191], ["O", 0.4508, 0.6505, 0.4256], ["O", 0.8226, 0.6623, 0.9598], ["Nb", 0.7004, 0.7964, 0.2098], ["O", 0.2138, 0.9327, 0.3903]]}, "run_times": ["r²SCAN and HSE06 on the channel in our DFT code, 2 runs (3 to 12 atoms): 24 to 45 s each on 16 vCPUs (AMD EPYC, Intel Xeon).", "melt and quench of the film with PET-MAD, 16 runs (142 atoms): 1,594 to 2,829 s each on 4 vCPUs (AMD EPYC).", "relaxation of the sheet on the film with PET-MAD and D3, 16 runs (178 atoms): 374 to 733 s each on 4 vCPUs (AMD EPYC).", "r²SCAN+rVV10 relaxation of the stack in our DFT code, 16 runs (178 atoms): 95 to 278 s each on 16 vCPUs (AMD EPYC, Intel Xeon).", "melt, quench and vibrations of the glass with PET-MAD, on its energy's gradient, 6 runs (104 atoms): 2,953 to 4,704 s each on 4 vCPUs (AMD EPYC).", "r²SCAN relaxation of the glass in our DFT code, 6 runs (104 atoms): 159 to 666 s each on 16 vCPUs (AMD EPYC).", "levels of the glass in our DFT code, once with HSE06 and twice with dielectric-dependent PBE0, 6 runs (104 atoms): 278 to 628 s each on 16 vCPUs (AMD EPYC, Intel Xeon)."]}